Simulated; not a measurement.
{"formula": "CaMgZn", "space_group": "P4/nmm", "property": "plasma frequency and Fermi velocity", "method": {"name": "r²SCAN", "program": "The DFT code and BoltzTraP2 26.3.1", "known_error": "In our tests on 28 metals, its plasma frequencies missed the measured ones by 13% in the median and were mostly too high, most of all in the magnets Fe and FeSn, at 1.7 and 2.6 times the measured."}, "notes": ["BoltzTraP2 interpolated the bands from 858 irreducible k-points. The sums over the Fermi surface are at 300 K, without spin–orbit coupling. The plasma frequency is Drude's, unscreened. All electrons are taken to have one mean free path λ, which isn't calculated. Correlations that make electrons heavier are left out."], "structure": {"origin_choice": 2, "cell": {"a": 4.379, "c": 7.761}, "sites": [["Ca", "2c", 0.25, 0.25, 0.35], ["Mg", "2a", 0.75, 0.25, 0], ["Zn", "2c", 0.25, 0.25, 0.7656]], "relaxed_in": "r²SCAN", "starting_structure": "a calculated one from the Alexandria database"}, "values": {"plasma_frequency_eV": 5.52, "rms_fermi_velocity_1e5_m_per_s": 7.34, "resistivity_times_mean_free_path_1e-16_ohm_m2": 12.4, "lowest_plasma_frequency_eV": 3.6, "highest_plasma_frequency_eV": 6.26, "resistivity_times_mean_free_path_along_best_axis_1e-16_ohm_m2": 9.73, "resistivity_times_mean_free_path_along_worst_axis_1e-16_ohm_m2": 27.7}, "ground_state": {"method": "r²SCAN", "program": "dft", "energy_above_hull_meV_per_atom": 27, "magnetic_order": "none"}, "notes_on_the_results": {"notes": ["The plasma frequency is 6.26 eV in the ab plane and 3.60 along c, with a root mean square of 5.52. On their own k-mesh, these sums have 0.54 states per eV and atom at the Fermi level.", "The resistivity times λ is 9.73 × 10⁻¹⁶ Ω m² in the ab plane and 27.7 along c, with a harmonic mean of 12.4.", "The remaining notes are on the crystal's structure and ground state.", "Another structure of this formula, one from Alexandria in space group Pnma, lies 10 meV per atom below the crystal."]}, "run_times": {"this_property": ["r²SCAN single point with band energies, 2 runs (6 atoms, 294 k-points): 12 s (bands at 60 k-points) and 13 s (bands at 147 k-points) on 4 vCPUs (Intel Xeon).", "r²SCAN single point with band energies, 5 runs (6 atoms, 294 k-points): from 5 s (bands at 320 k-points) to 9 s (bands at 858 k-points) on 16 vCPUs, summing to 33 s.", "BoltzTraP2, band interpolation and Boltzmann transport, 4 runs (6 atoms, 5 bands): from 7 s (60 irreducible k-points) to 12 s (858 irreducible k-points) on 4 vCPUs (AMD EPYC), summing to 34 s.", "Together these used 13 vCPU-minutes."]}}